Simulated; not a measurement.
{"formula": "Zr4As3P", "space_group": "R-3m", "property": "orbital make-up of the electronic states", "method": {"name": "r²SCAN, with Löwdin's projections of the states", "program": "our DFT code", "known_error": "In our tests on 61 crystals, our DFT code and VASP agreed within 0.05 eV on a centre and 1 point on a share nine times in ten, but another choice of orbitals often changes a share by 10 to 60% of itself, and typically moves a centre by 0.1 eV, or by 0.3 for an early metal's d and 0.7 for a metal's p."}, "notes": ["Our DFT code projects the states on free atoms' orbitals, made orthogonal by Löwdin's method, and our own script averages over energy, so counts and shares are approximate.", "A shell's centre is the mean energy of the middle 80% of its filled states, over all its element's atoms, and its marks are the means around their 10% and 90% points. Its count includes its share of the bonds, so a formally empty shell has one too.", "Energies are from the Fermi level, and states are counted down to −17 eV. A shell may have gaps between its marks, so its centre is a mean and needn't be a level. Weight in a distant band can pull a mark far out, and the centre too.", "Densities of states are of both spins, and are converged to about 5%, except beside narrow peaks and in dips. Those at the Fermi level are averaged over about 0.1 eV, so beside a steep edge they take in its tail.", "The rest of the states lies in shells that aren't named, such as most elements' outer s, or in no orbital, as between the atoms. Most metals' empty p shells aren't projected on, so their neighbours' counts and shares take in part of that weight."], "caution": "The crystal's structure or ground state is in some doubt; see the notes after the results.", "values": {"filled_shells": {"Zr 4d": {"electrons_per_atom": 3.1, "centre_eV": -3.34, "lower_mark_eV": null, "upper_mark_eV": -0.4}, "As 4s": {"electrons_per_atom": 1.5, "centre_eV": -11.89, "lower_mark_eV": -12.5, "upper_mark_eV": -10.7}, "As 4p": {"electrons_per_atom": 3.8, "centre_eV": -3.93, "lower_mark_eV": -5.5, "upper_mark_eV": -2.2}, "P 3p": {"electrons_per_atom": 3.8, "centre_eV": -4.3, "lower_mark_eV": -5.7, "upper_mark_eV": -2.7}}, "states_at_the_fermi_level_per_eV_per_atom": 0.45, "mean_states_per_eV_per_atom_in_ranges_from_the_fermi_level": {"−1.5 to 0 eV": 0.31, "−0.3 to 0 eV": 0.44, "0 to 0.3 eV": 0.41, "0 to 1.5 eV": 0.7}, "shares_at_the_fermi_level_percent": {"Zr 4d": 83, "As 4p": 9, "P 3p": 2, "As 4s": 1, "the rest": 5}, "states_at_the_fermi_level_per_eV_per_atom_of_its_element": {"Zr 4d": 0.75, "As 4s": 0.007, "As 4p": 0.11, "P 3p": 0.068}}, "structure": {"cell": {"a": 3.822, "c": 37.719}, "sites": [["Zr", "6c", 0, 0, 0.1294], ["Zr", "6c", 0, 0, 0.3743], ["As", "3a", 0, 0, 0], ["As", "6c", 0, 0, 0.2488], ["P", "3b", 0, 0, 0.5]], "relaxed_in": "r²SCAN", "starting_structure": "a calculated one from the Alexandria database"}, "ground_state": {"method": "r²SCAN", "program": "our DFT code", "energy_above_hull_meV_per_atom": 75, "magnetic_order": "none"}, "notes_on_the_results": {"notes": ["Part of Zr 4d lies far down, among the s bands, which pull its lower mark down to −8.3 eV, so that isn't given as a value.", "Within 1.5 eV of the Fermi level the density of states, per eV and atom and averaged over about 0.1 eV, is highest (0.96) at the upper end of that range. Within 1.5 eV of the Fermi level it is lowest (0.16) at the lower end of that range.", "The remaining notes are on the crystal's structure and ground state.", "Another structure of this formula, one from OQMD in space group P-3m1, lies 74 meV per atom below the crystal."]}, "run_times": {"this_property": ["Our DFT code, r²SCAN single point with density of states (8 atoms, 11×11×11 k-mesh, 20×20×20 k-mesh for the density of states): 79 s on 16 vCPUs (Intel Xeon)."]}}